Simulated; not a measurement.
{"formula": "AcSnSbO6", "space_group": "P-31c", "property": "refractive index and optical absorption", "method": {"name": "r²SCAN by independent particles, moved to HSE06's gap, without excitons, local fields, phonons or spin–orbit coupling", "program": "dft", "known_error": "In our tests on 54 crystals with direct gaps over 1.2 eV, it missed the refractive index measured below the gap by 3% on average, while Abbe numbers were about a quarter too high, and absorption near the edge was often only half the measured."}, "notes": ["If p, d or f levels of Sb form a band edge, spin–orbit coupling mixes them, which can brighten a weak or forbidden transition, though not one that parity forbids.", "The remaining notes are on the crystal's structure and ground state.", "The gap in r²SCAN is typically 20 to 30% too narrow, by our tests."], "caution": "Some of these results are doubtful; see the notes after them.", "values": {"refractive_index_at_long_wavelengths": 1.85, "electronic_permittivity": 3.41, "refractive_index_at_589_nm": 1.87, "refractive_index_at_589_nm_by_polarisation": {"across c": 1.88, "along c": 1.86}, "birefringence_at_long_wavelengths": 0.023, "birefringence_at_589_nm": 0.024, "abbe_number": 46, "onset_of_direct_absorption_at_1_per_μm_eV": 5.4, "onset_above_band_gap_eV": 0.63, "onset_of_direct_absorption_at_10_per_μm_eV": 5.82, "direct_absorption_at_589_nm_per_μm": 0, "efficiency_of_an_ideal_solar_cell_0.5_μm_thick_by_direct_absorption_percent": 0.0}, "structure": {"cell": {"a": 5.369, "c": 10.786}, "sites": [["Ac", "2b", 0, 0, 0], ["Sn", "2c", "1/3", "2/3", 0.25], ["Sb", "2d", "2/3", "1/3", 0.25], ["O", "12i", 0.0105, 0.3793, 0.6457]], "relaxed_in": "r²SCAN", "starting_structure": "a calculated one from the Alexandria database"}, "ground_state": {"method": "r²SCAN", "program": "dft", "energy_above_hull_meV_per_atom": 0, "magnetic_order": "none"}, "notes_on_the_results": {"notes": ["Every transition is moved up by 1.00 eV, which makes the least direct gap 4.85 eV, as in HSE06. The band gap in HSE06 is 4.77 eV, and without phonons nothing is absorbed between the two.", "The transition across r²SCAN's least direct gap, at Γ, is weak: its Kane energy 2|p|²/m is 0.05 eV, as a mean over polarisations (0.07 across c and 0.00 along c). That is summed over the 2 transitions within about 0.03 eV of the lowest. The first transition at that point whose mean Kane energy is 1 eV or more lies 0.61 eV higher.", "Direct absorption that is under 1 per μm, but can still matter in a thick piece, begins at the least direct gap of 4.85 eV.", "The polarisations' onsets lie close together: their spread, from where one reaches 1 per μm to where all do, is 0.04 eV.", "Up to 12 eV, the mean ε₂, smoothed by 0.1 eV, has peaks of 2.3 at 7.0 eV and 5.0 at 9.5 eV.", "Spin–orbit coupling, which is left out, narrows the least direct gap by 0.12 eV, and may move the onsets by as much.", "The onsets share the error of HSE06's gap. In our tests on crystals other than halides to which it gave 4 to 6 eV, HSE06 missed 14 measured band gaps by 0.4 eV on average, nearly always too narrow, and 28 edges of absorption by as much, either way."]}, "run_times": {"this_property": ["HSE06 single point with band energies (18 atoms, 32 k-points, bands at 1 k-point): 12 s on 32 vCPUs (AMD EPYC).", "r²SCAN single point with independent-particle optics, 2 runs (18 atoms, 75 k-points): 26 s (1 k-point for the optics, 57 empty bands) and 17 min (81 empty bands, k·p interpolation between the k-points) on 4 vCPUs (Intel Xeon).", "Together these used 74 vCPU-minutes."]}}